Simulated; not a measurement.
{"series": "A molecule breaks one of a surface atom's bonds (the proton's relay: none; the surface: Si(100)-(2×1), with one Cl on each dimer atom; the site: 1; the bond: to *Si (a back bond); the atom's end groups: Cl₃; the atom's bonds to the solid: 1; the earlier steps: 2 × Cl₂; the atom's replaced neighbours: 1 Ge)", "what_changes": "the etchant", "about": "These values are gathered from the members' own records, and the series may have further members that aren't given here. A pair of members is compared in the methods that have both. The methods disagree on it if two put it in opposite orders, each by more than any stated margin, and it's otherwise too close to tell if one is within that margin. Signs are counted likewise. A percentage is null where the mean size is within the margin. Agreement between methods doesn't show that they're right.", "quantities": [{"quantity": "the reaction energy, in eV", "methods_and_checks": [{"for": ["Cl₂"], "about": "Plane-wave PAW DFT on slabs in the DFT code, with no zero-point terms. A learned potential proposed the structures, r²SCAN+rVV10 converged them, and any other method is a single point on those. Where 17 saddles from the same search were set against experiments, mostly for small molecules on silicon and metals, r²SCAN+rVV10's energy from the gas was off by 0.38 eV on average (70% of their mean size), and too low in 16. Against seven measured activation energies of eliminations from silanes, halodisilanes and germanes in the gas, r²SCAN+rVV10 with zero-point terms was off by 0.18 eV on average (8%), and missed our mark on the changes between like reactions (0.28 eV off, or about 100% of their mean size). On those molecules ωB97M-V (7%) and CCSD(T) (5%) met our marks. The highest step of one atom's removal didn't predict the measured activation energies of eight whole etches of Si and SiO₂, and missed our mark. Three of those, all by halogens or their atoms, had a stage for which no path to a stable product was found, and the other five were off by 0.8 eV on average (about 80%). RPBE has no dispersion term, so can put a state that dispersion binds, as it does a large adsorbed molecule, far too high. The methods' agreement is therefore also counted without it."}, {"for": ["HCl"], "about": "Plane-wave PAW DFT on slabs in the DFT code, with no zero-point terms. A learned potential proposed the structures, r²SCAN+rVV10 converged them, and any other method is a single point on those. Where 17 saddles from the same search were set against experiments, mostly for small molecules on silicon and metals, r²SCAN+rVV10's energy from the gas was off by 0.38 eV on average (70% of their mean size), and too low in 16. Against seven measured activation energies of eliminations from silanes, halodisilanes and germanes in the gas, r²SCAN+rVV10 with zero-point terms was off by 0.18 eV on average (8%), and missed our mark on the changes between like reactions (0.28 eV off, or about 100% of their mean size). On those molecules ωB97M-V (7%) and CCSD(T) (5%) met our marks. The highest step of one atom's removal didn't predict the measured activation energies of eight whole etches of Si and SiO₂, and missed our mark. Three of those, all by halogens or their atoms, had a stage for which no path to a stable product was found, and the other five were off by 0.8 eV on average (about 80%). RPBE has no dispersion term, so can put a state that dispersion binds, as it does a large adsorbed molecule, far too high. The methods' agreement is therefore also counted without it. A value “on a cluster” is a hybrid's on the slab, corrected to the named method on a cluster that is cut from it, and so isn't independent of that hybrid's."}], "members": [{"member": "Cl₂", "note": "Its own record lists a doubt. A search for the etchant's first reaction there has a record of its own. Earlier steps left its group in a pit, and the value includes the relief of any strain there. Its layer is crowded, and the value includes that strain or its relief.", "r²SCAN+rVV10": -4.53, "HSE06-D3(BJ)": -4.2, "rev-vdW-DF2": -4.15, "RPBE": -5.31, "ωB97M-V": -4.28}, {"member": "HCl", "note": "Its own record lists a doubt. Earlier steps left its group in a pit, and the value includes the relief of any strain there. Its layer is crowded, and the value includes that strain or its relief.", "r²SCAN+rVV10": -2.95, "HSE06-D3(BJ)": -2.64, "rev-vdW-DF2": -2.7, "RPBE": -4.3, "ωB97M-V on a cluster": -2.8}], "agreement": {"margin": 0.03, "all methods but RPBE and ωB97M-V on a cluster": {"on_each_member's_sign": {"agree": 2, "disagree": 0}, "on_each_pair's_order": {"agree": 1, "disagree": 0}}, "all methods": {"on_each_member's_sign": {"agree": 2, "disagree": 0}, "on_each_pair's_order": {"agree": 1, "disagree": 0}}, "HSE06-D3(BJ) against r²SCAN+rVV10": {"on_each_member's_sign": {"agree": 2, "disagree": 0}, "on_each_pair's_order": {"agree": 1, "disagree": 0}, "mean_difference": 0.32, "mean_absolute_difference_as_percent_of_the_mean_size": 8.6, "mean_absolute_difference_in_changes_between_members_as_percent_of_their_mean_size": 1.3}, "rev-vdW-DF2 against r²SCAN+rVV10": {"on_each_member's_sign": {"agree": 2, "disagree": 0}, "on_each_pair's_order": {"agree": 1, "disagree": 0}, "mean_difference": 0.315, "mean_absolute_difference_as_percent_of_the_mean_size": 8.4, "mean_absolute_difference_in_changes_between_members_as_percent_of_their_mean_size": 8.2}, "RPBE against r²SCAN+rVV10": {"on_each_member's_sign": {"agree": 2, "disagree": 0}, "on_each_pair's_order": {"agree": 1, "disagree": 0}, "mean_difference": -1.06, "mean_absolute_difference_as_percent_of_the_mean_size": 28.5, "mean_absolute_difference_in_changes_between_members_as_percent_of_their_mean_size": 36.1}}}]}